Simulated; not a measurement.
{"formula": "CuAl", "space_group": "P6/mmm", "property": "orbital make-up of the electronic states", "method": {"name": "r²SCAN, with Löwdin's projections of the states", "program": "our DFT code", "known_error": "In our tests on 61 crystals, our DFT code and VASP agreed within 0.05 eV on a centre and 1 point on a share nine times in ten, but another choice of orbitals often changes a share by 10 to 60% of itself, and typically moves a centre by 0.1 eV, or by 0.3 for an early metal's d and 0.7 for a metal's p."}, "notes": ["Our DFT code projects the states on free atoms' orbitals, made orthogonal by Löwdin's method, and our own script averages over energy, so counts and shares are approximate.", "A shell's centre is the mean energy of the middle 80% of its filled states, over all its element's atoms, and its marks are the means around their 10% and 90% points. Its count includes its share of the bonds, so a formally empty shell has one too.", "Energies are from the Fermi level, and states are counted down to −12 eV, or −17 for Al 3p. A shell may have gaps between its marks, so its centre is a mean and needn't be a level. Weight in a distant band can pull a mark far out, and the centre too.", "Densities of states are of both spins, and are converged to about 5%, except beside narrow peaks and in dips. Those at the Fermi level are averaged over about 0.1 eV, so beside a steep edge they take in its tail.", "The rest of the states lies in shells that aren't named, such as most elements' outer s, or in no orbital, as between the atoms. Most metals' empty p shells aren't projected on, so their neighbours' counts and shares take in part of that weight."], "caution": "The crystal's structure or ground state is in some doubt; see the notes after the results.", "values": {"filled_shells": {"Cu 3d": {"electrons_per_atom": 9.7, "centre_eV": -4.15, "lower_mark_eV": -5.4, "upper_mark_eV": -2.9}, "Al 3p": {"electrons_per_atom": 2.4, "centre_eV": -3.66, "lower_mark_eV": -7.8, "upper_mark_eV": -0.7}}, "states_at_the_fermi_level_per_eV_per_atom": 0.3, "mean_states_per_eV_per_atom_in_ranges_from_the_fermi_level": {"−1.5 to 0 eV": 0.31, "−0.3 to 0 eV": 0.29, "0 to 0.3 eV": 0.26, "0 to 1.5 eV": 0.25}, "shares_at_the_fermi_level_percent": {"Al 3p": 59, "Cu 3d": 17, "the rest": 23}, "states_at_the_fermi_level_per_eV_per_atom_of_its_element": {"Cu 3d": 0.11, "Al 3p": 0.36}}, "structure": {"cell": {"a": 4.986, "c": 4.147}, "sites": [["Cu", "3f", 0.5, 0, 0], ["Al", "1a", 0, 0, 0], ["Al", "2d", "1/3", "2/3", 0.5]], "relaxed_in": "r²SCAN", "starting_structure": "a calculated one from the Open Quantum Materials Database"}, "ground_state": {"method": "r²SCAN", "program": "our DFT code", "energy_above_hull_meV_per_atom": 73, "magnetic_order": "none"}, "notes_on_the_results": {"notes": ["Within 1.5 eV of the Fermi level the density of states, per eV and atom and averaged over about 0.1 eV, is highest (0.54) at the lower end of that range. Within 1.5 eV of the Fermi level it is lowest (0.22) at +0.55 eV.", "The remaining notes are on the crystal's structure and ground state.", "The crystal lies 73 meV per atom above another structure of this formula, a measured one (COD 9017528) in space group C2/m."]}, "run_times": {"this_property": ["Our DFT code, r²SCAN single point with density of states (6 atoms, 576 k-points, 3,600-point k-mesh for the density of states): 17 s on 4 vCPUs (AMD EPYC)."]}}